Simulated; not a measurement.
{"formula": "Ba2LaAlTe5", "space_group": "Cmc2_1", "property": "Bader charges", "method": {"name": "r²SCAN+rVV10, with Bader's analysis of the density", "program": "our DFT code", "known_error": "In our tests on over 100 crystals, our DFT code's and VASP's mean charges of an element differed by 0.01 e in the median, and by about 0.3 e at most, in perchlorates, where our DFT code's match a calculation with all the electrons."}, "notes": ["Sites are numbered by element in the order of the structure's list, and are given only where an element's atoms differ by 0.05 e or more.", "A Bader charge is not an oxidation state: in a salt it's usually smaller, and in an alloy it also counts how the atoms share the space.", "Our own script averages the atoms' charges, and gives any maximum of the density on a bond between two like atoms of a non-metal or metalloid to those atoms.", "The values leave out spin–orbit coupling.", "The remaining notes are on the crystal's structure and ground state.", "The gap in r²SCAN+rVV10 is typically 20 to 30% too narrow, by our tests.", "With spin–orbit coupling a gap in r²SCAN+rVV10 is usually too narrow, so it needn't be nearer the real one than the gap without."], "values": {"mean_charges_e": {"Ba": 1.42, "La": 1.73, "Al": 1.91, "Te": -1.3}, "charges_of_unlike_sites_e": {"Te1": -1.3, "Te2": -1.23, "Te3": -1.33, "Te4": -1.28, "Te5": -1.34}, "mean_basin_volumes_Å3": {"Ba": 28.7, "La": 23.5, "Al": 9.2, "Te": 48.2}}, "structure": {"cell": {"a": 4.556, "b": 20.293, "c": 14.33}, "sites": [["Ba", "4a", 0, 0.1202, 0], ["Ba", "4a", 0, 0.1218, 0.3522], ["La", "4a", 0, 0.2001, 0.6579], ["Al", "4a", 0, 0.442, 0.268], ["Te", "4a", 0, 0.0348, 0.6665], ["Te", "4a", 0, 0.299, 0.0056], ["Te", "4a", 0, 0.3159, 0.3202], ["Te", "4a", 0, 0.3533, 0.6757], ["Te", "4a", 0, 0.4977, 0.9256]], "relaxed_in": "r²SCAN+rVV10", "starting_structure": "a calculated one from the Alexandria database"}, "ground_state": {"method": "r²SCAN+rVV10", "program": "our DFT code", "energy_above_hull_meV_per_atom": 14, "magnetic_order": "none"}, "run_times": {"this_property": ["Our DFT code, r²SCAN+rVV10 single point with Bader charges (18 atoms, 81 k-points): 39 s on 16 vCPUs (AMD EPYC)."]}}